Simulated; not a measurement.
{"formula": "AgV2S4", "space_group": "P3m1", "property": "Bader charges", "method": {"name": "r²SCAN+rVV10, with Bader's analysis of the density", "program": "our DFT code", "known_error": "In our tests on over 100 crystals, our DFT code's and VASP's mean charges of an element differed by 0.01 e in the median, and by about 0.3 e at most, in perchlorates, where our DFT code's match a calculation with all the electrons."}, "notes": ["Sites are numbered by element in the order of the structure's list, and are given only where an element's atoms differ by 0.05 e or more.", "A Bader charge is not an oxidation state: in a salt it's usually smaller, and in an alloy it also counts how the atoms share the space.", "Our own script averages the atoms' charges, and gives any maximum of the density on a bond between two like atoms of a non-metal or metalloid to those atoms.", "Electrons between the atoms, as in an electride, count as an atom's unless the density has a maximum there.", "The remaining notes are on the crystal's structure and ground state.", "Without a U, r²SCAN+rVV10 can turn an insulating sulfide or selenide with moments into a metal, as r²SCAN did GaV₄S₈ in our tests, though most such metals had no gap in HSE06 either.", "r²SCAN+rVV10 can give a metal moments that are too large, or that the real one lacks, and can choose the wrong order."], "caution": "The crystal's structure or ground state is in some doubt; see the notes after the results.", "values": {"mean_charges_e": {"Ag": 0.39, "V": 1.47, "S": -0.83}, "charges_of_unlike_sites_e": {"S1": -0.78, "S2": -0.84, "S3": -0.94, "S4": -0.78}, "mean_basin_volumes_Å3": {"Ag": 18.8, "V": 9.1, "S": 20.5}}, "structure": {"cell": {"a": 3.227, "c": 13.176}, "sites": [["Ag", "1a", 0, 0, 0], ["V", "1a", 0, 0, 0.2622], ["V", "1b", "1/3", "2/3", 0.7069], ["S", "1a", 0, 0, 0.5989], ["S", "1a", 0, 0, 0.8168], ["S", "1b", "1/3", "2/3", 0.15], ["S", "1b", "1/3", "2/3", 0.3702]], "relaxed_in": "r²SCAN+rVV10", "starting_structure": "a calculated one, made by putting other elements into a structure from the Materials Project or the Crystallography Open Database and relaxing it with the learned potential PET-OMat"}, "ground_state": {"method": "r²SCAN+rVV10", "program": "our DFT code", "energy_above_hull_meV_per_atom": 36, "magnetic_order": "antiferromagnetic"}, "notes_on_the_results": {"notes": ["The remaining notes are on the crystal's structure and ground state.", "In its magnetic order, a distortion strains the crystal by up to 0.6% and shifts atoms by up to 0.05 Å, which is averaged out in the structure that is given."]}, "run_times": {"this_property": ["Our DFT code, r²SCAN+rVV10 single point with Bader charges (14 atoms, 360 k-points, spin-polarised): 2.3 min on 16 vCPUs (AMD EPYC)."]}}